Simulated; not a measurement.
{"formula": "Gd2Ge2O7", "space_group": "P1", "property": "relaxed structure and formation energy", "method": {"name": "r²SCAN", "program": "dft", "known_error": "On oxides and halides in our tests, it missed measured formation enthalpies by 0.07 eV per atom and volumes by 1% on average. Its competing phases and elements may have used any of our builds. Put on one zero, their energies agreed within 0.13 meV per atom in nine of ten, but about one magnetic run in fifty ended in another state."}, "notes": ["The hull is built from a list of measured and predicted phases of these elements, in the same method. Most of those were relaxed by a learned potential and then loosely by DFT, which in a few left the potential's cell as it was.", "A label such as Gd1 counts that element's sites, in the structure's order.", "The formation energy is relative to ferromagnetic hcp Gd, diamond Ge and O₂ molecules.", "A real form can lie above another if it is made at high pressure or temperature. DFT can also misrank two forms, as r²SCAN puts rutile above anatase, and hcp Co above bcc.", "The gap in r²SCAN is typically 20 to 30% too narrow, by our tests.", "r²SCAN can choose the wrong magnetic order, or give one to a crystal that really has none."], "caution": "Some of these results are doubtful; see the notes after them.", "structure": {"cell": {"a": 6.802, "b": 6.856, "c": 18.478, "alpha": 88.43, "beta": 86.07, "gamma": 88.3}, "sites": [["Gd", "1a", 0, 0, 0], ["Gd", "1a", 0.0279, 0.3352, 0.3215], ["Gd", "1a", 0.1234, 0.2576, 0.82], ["Gd", "1a", 0.3012, 0.7467, 0.5108], ["Gd", "1a", 0.4003, 0.3526, 0.6492], ["Gd", "1a", 0.4252, 0.4374, 0.1737], ["Gd", "1a", 0.5026, 0.0146, 0.3043], ["Gd", "1a", 0.7007, 0.5254, 0.0014], ["Gd", "1a", 0.8077, 0.4798, 0.498], ["Gd", "1a", 0.8227, 0.7858, 0.8211], ["Gd", "1a", 0.9035, 0.0914, 0.6496], ["Gd", "1a", 0.9176, 0.6962, 0.1696], ["Ge", "1a", 0.0222, 0.8426, 0.3565], ["Ge", "1a", 0.2058, 0.4997, 0.9945], ["Ge", "1a", 0.2726, 0.7465, 0.8515], ["Ge", "1a", 0.2874, 0.2404, 0.4919], ["Ge", "1a", 0.3976, 0.8857, 0.699], ["Ge", "1a", 0.4238, 0.899, 0.121], ["Ge", "1a", 0.5408, 0.5456, 0.3321], ["Ge", "1a", 0.5506, 0.0376, 0.9693], ["Ge", "1a", 0.6179, 0.2854, 0.8274], ["Ge", "1a", 0.7014, 0.984, 0.4698], ["Ge", "1a", 0.8944, 0.2271, 0.1683], ["Ge", "1a", 0.93, 0.555, 0.6562], ["O", "1a", 0.0062, 0.6707, 0.2906], ["O", "1a", 0.0142, 0.6579, 0.0283], ["O", "1a", 0.0472, 0.5868, 0.5706], ["O", "1a", 0.0267, 0.7622, 0.446], ["O", "1a", 0.0654, 0.3698, 0.6999], ["O", "1a", 0.0866, 0.313, 0.9545], ["O", "1a", 0.1021, 0.595, 0.8197], ["O", "1a", 0.1061, 0.338, 0.4399], ["O", "1a", 0.0875, 0.3796, 0.1907], ["O", "1a", 0.1087, 0.9389, 0.88], ["O", "1a", 0.1699, 0.0299, 0.322], ["O", "1a", 0.1815, 0.017, 0.7271], ["O", "1a", 0.21, 0.1032, 0.5705], ["O", "1a", 0.2567, 0.7288, 0.1549], ["O", "1a", 0.3475, 0.9836, 0.0307], ["O", "1a", 0.3652, 0.6336, 0.9298], ["O", "1a", 0.3614, 0.6921, 0.6446], ["O", "1a", 0.3923, 0.3588, 0.3009], ["O", "1a", 0.4111, 0.7256, 0.381], ["O", "1a", 0.3907, 0.4289, 0.05], ["O", "1a", 0.4333, 0.3574, 0.7719], ["O", "1a", 0.4356, 0.4258, 0.5216], ["O", "1a", 0.4571, 0.1515, 0.8916], ["O", "1a", 0.4753, 0.8028, 0.7902], ["O", "1a", 0.454, 0.0886, 0.1786], ["O", "1a", 0.4528, 0.0725, 0.4443], ["O", "1a", 0.5666, 0.0553, 0.6652], ["O", "1a", 0.6101, 0.6726, 0.2482], ["O", "1a", 0.6373, 0.7679, 0.5137], ["O", "1a", 0.6419, 0.7704, 0.0934], ["O", "1a", 0.7201, 0.1893, 1.0016], ["O", "1a", 0.7315, 0.4396, 0.3803], ["O", "1a", 0.7143, 0.8452, 0.9411], ["O", "1a", 0.7347, 0.4093, 0.6327], ["O", "1a", 0.7359, 0.4723, 0.8676], ["O", "1a", 0.7564, 0.4102, 0.1238], ["O", "1a", 0.7874, 0.1762, 0.2544], ["O", "1a", 0.7849, 0.9775, 0.3761], ["O", "1a", 0.8032, 0.1419, 0.526], ["O", "1a", 0.8082, 0.1264, 0.7936], ["O", "1a", 0.8567, 0.769, 0.6984], ["O", "1a", 0.971, 0.0194, 0.1221]], "relaxed_in": "r²SCAN", "before_relaxation": {"source": "a measured one from the Crystallography Open Database", "space_group": "P1", "cell": {"a": 6.8, "b": 6.858, "c": 18.5, "alpha": 88.48, "beta": 85.45, "gamma": 87.88}, "sites": [["Gd", "1a", 0, 0, 0], ["Gd", "1a", 0.0152, 0.3242, 0.3216], ["Gd", "1a", 0.0951, 0.2659, 0.8192], ["Gd", "1a", 0.2981, 0.7568, 0.5126], ["Gd", "1a", 0.3832, 0.3528, 0.6487], ["Gd", "1a", 0.4209, 0.4334, 0.1713], ["Gd", "1a", 0.505, 0.0278, 0.3067], ["Gd", "1a", 0.7081, 0.52, 0.0005], ["Gd", "1a", 0.788, 0.4605, 0.4982], ["Gd", "1a", 0.8037, 0.786, 0.8195], ["Gd", "1a", 0.8888, 0.0874, 0.6501], ["Gd", "1a", 0.9146, 0.6959, 0.1697], ["Ge", "1a", 0.0209, 0.8389, 0.3544], ["Ge", "1a", 0.2048, 0.503, 0.9926], ["Ge", "1a", 0.256, 0.7518, 0.8499], ["Ge", "1a", 0.2755, 0.239, 0.4892], ["Ge", "1a", 0.3833, 0.8887, 0.698], ["Ge", "1a", 0.4223, 0.897, 0.1215], ["Ge", "1a", 0.5286, 0.5477, 0.3296], ["Ge", "1a", 0.548, 0.0311, 0.9696], ["Ge", "1a", 0.6007, 0.2815, 0.8257], ["Ge", "1a", 0.6976, 0.9777, 0.4684], ["Ge", "1a", 0.8923, 0.2288, 0.1664], ["Ge", "1a", 0.9116, 0.5577, 0.6529], ["O", "1a", 0.0018, 0.6717, 0.2908], ["O", "1a", 0.0148, 0.6617, 0.0288], ["O", "1a", 0.0238, 0.6007, 0.5648], ["O", "1a", 0.0348, 0.8047, 0.4438], ["O", "1a", 0.0518, 0.3837, 0.7008], ["O", "1a", 0.0778, 0.3117, 0.9538], ["O", "1a", 0.0858, 0.5847, 0.8168], ["O", "1a", 0.0898, 0.3437, 0.4378], ["O", "1a", 0.0898, 0.3747, 0.1888], ["O", "1a", 0.1048, 0.9527, 0.8798], ["O", "1a", 0.1578, 0.0237, 0.3158], ["O", "1a", 0.1698, 0.0277, 0.7238], ["O", "1a", 0.1918, 0.1177, 0.5708], ["O", "1a", 0.2538, 0.7347, 0.1568], ["O", "1a", 0.3438, 0.9787, 0.0318], ["O", "1a", 0.3578, 0.6307, 0.9248], ["O", "1a", 0.3618, 0.7057, 0.6378], ["O", "1a", 0.3858, 0.3677, 0.2988], ["O", "1a", 0.3908, 0.7357, 0.3768], ["O", "1a", 0.3928, 0.4337, 0.0438], ["O", "1a", 0.4118, 0.3507, 0.7718], ["O", "1a", 0.4208, 0.4157, 0.5208], ["O", "1a", 0.4588, 0.1347, 0.8908], ["O", "1a", 0.4598, 0.8047, 0.7888], ["O", "1a", 0.4688, 0.0897, 0.1748], ["O", "1a", 0.4688, 0.1057, 0.4428], ["O", "1a", 0.5508, 0.0567, 0.6648], ["O", "1a", 0.6048, 0.6837, 0.2488], ["O", "1a", 0.6178, 0.7597, 0.5088], ["O", "1a", 0.6418, 0.7707, 0.0908], ["O", "1a", 0.7138, 0.1897, 0.9988], ["O", "1a", 0.7158, 0.4527, 0.3798], ["O", "1a", 0.7168, 0.8397, 0.9418], ["O", "1a", 0.7188, 0.4087, 0.6308], ["O", "1a", 0.7358, 0.4657, 0.8628], ["O", "1a", 0.7518, 0.4117, 0.1218], ["O", "1a", 0.7748, 0.1817, 0.2518], ["O", "1a", 0.7828, 0.9907, 0.3718], ["O", "1a", 0.7898, 0.1257, 0.5298], ["O", "1a", 0.7938, 0.1227, 0.7898], ["O", "1a", 0.8348, 0.7667, 0.6958], ["O", "1a", 0.9678, 0.0219, 0.1228]]}}, "values": {"formation_energy_eV_per_atom": -2.775, "energy_above_hull_meV_per_atom": 8, "cohesive_energy_eV_per_atom": 6.02, "band_gap_eV": 4.07, "gap_is_direct": true, "least_direct_gap_eV": 4.07, "density_g_per_cm3": 6.63, "volume_Å3_per_atom": 13.02, "magnetic_order": "ferrimagnetic", "kind_of_order_is_decided_in_this_method": false, "net_moment_μB_per_formula_unit": 0.0, "dimensions_of_bonding": 3, "is_polar": true, "nearest_neighbours_Å": {"Ge–O": 1.71, "Gd–O": 2.26}, "neighbours": {"Gd1, Gd2, Gd5, Gd6 and Gd10": "7 O at 2.26 to 2.69 Å [more O from 3.05 Å]", "Gd3 and Gd8": "9 O at 2.30 to 3.07 Å", "Gd4, Gd7, Gd11 and Gd12": "8 O at 2.26 to 2.75 Å [more O from 3.46 Å]", "Gd9": "8 O at 2.28 to 2.60 Å", "Ge1, Ge2, Ge3, Ge4, Ge5, Ge6, Ge7, Ge8, Ge9, Ge10 and Ge11": "4 O at 1.71 to 1.87 Å [GeO₄, with angles of 90 to 121°]", "Ge12": "4 O (2 at 1.73, 1 at 1.76 and 1 at 1.77 Å) [GeO₄ tetrahedron, angles 97 to 122°]", "O1, O3, O7, O8, O11, O12, O14, O17, O19, O20, O21, O25, O27, O29, O30, O31, O32, O37, O39, O41 and O42": "1 Ge at 1.71 to 1.76 Å and 2 Gd at 2.26 to 2.55 Å", "O2, O5, O9, O10, O13, O18, O28, O33, O34, O36 and O40": "1 Ge at 1.76 to 1.80 Å and 3 Gd at 2.32 to 2.75 Å", "O4": "1 Ge at 1.73 Å and 2 Gd at 2.28 and 2.60 Å", "O6 and O35": "1 Ge at 1.74 Å and 3 Gd (2 at 2.36 to 2.52 and 1 at 3.05 to 3.07 Å)", "O15, O24 and O38": "2 Ge at 1.77 to 1.87 Å (112 to 115° apart) and 1 Gd at 2.41 to 2.47 Å", "O16 and O23": "2 Ge at 1.76 to 1.81 Å (120 to 121° apart) and 1 Gd at 2.77 to 2.79 Å", "O22": "1 Ge at 1.77 Å and 3 Gd (1 at 2.37, 1 at 2.39 and 1 at 2.57 Å)", "O26": "2 Ge at 1.79 and 1.87 Å (128° apart) and 2 Gd at 2.63 and 2.72 Å"}, "shortest_distances_of_other_pairs_Å": {"Ge–Ge": 3.01, "Gd–Ge": 3.15, "Gd–Gd": 3.62}, "lowest_mixture_of_other_formulas": [{"formula": "Gd2Ge3O9", "space_group": "P-1", "share_of_atoms": 0.636, "formation_energy_eV_per_atom": -2.549, "structure_is_by_analogy": true}, {"formula": "Gd2GeO5", "space_group": "P2_1/c", "share_of_atoms": 0.364, "formation_energy_eV_per_atom": -3.094, "structure_is_from": "the Materials Project"}], "energy_above_that_mixture_meV_per_atom": -28}, "measured": ["Measured at an unlisted temperature: a = 6.800 Å, b = 6.858 Å, c = 18.500 Å, α = 88.48°, β = 85.45° and γ = 87.88° (Kristallografiya 16, 911, 1971; COD 1528084). The relaxed volume is the same. In the measured cell, the relaxed fractional coordinates put the farthest atom 0.30 Å from its measured place.", "Measured on Gd2Ge2O7 (phase not stated): density 6.7 g/cm³.", "Measured: volume 13.02 Å³/atom (diffraction)."], "notes_on_the_results": {"notes": ["DFT reaches this structure both by itself and after a learned potential has taken the relaxation's first steps. No distortion of lower symmetry was looked for, except any that an order of spins or orbitals brings, so the crystal may be unstable against one.", "Through its 7 to 9 O, each Gd shares a face with 0 to 1 Gd, edges with 3 to 5 Gd and 1 to 2 Ge, and corners with 0 to 3 Gd and 5 to 6 Ge. Through its 4 O, each Ge shares edges with 0 to 2 Gd, and corners with 3 to 7 Gd and 0 to 2 Ge (Ge–O–Ge 112 to 128°).", "The crystal lies 8 meV per atom above another structure of this formula, one from OQMD in space group P4_12_12. That structure has a formation energy of −2.782 eV per atom and 13.5 Å³ per atom, and is listed with 44 atoms in its primitive cell. On its own mesh of k-points, that structure's gap is 4.5 eV in r²SCAN (a full calculation may find another magnetic order, and a gap that differs by about 1 eV).", "The relaxed crystal is itself among the listed phases, one from the Materials Project, and the Materials Project or the COD lists a sample in its space group.", "The magnetic order is undecided, since the lowest states are too close to rank with confidence. Its opposed Gd moments are equal, as in an antiferromagnet, and it counts as ferrimagnetic only because no symmetry relates their sites.", "The band gap is direct, at Γ. Both edges of the gap belong to the spin of the negative moments. The valence bands are as high at the zone-boundary point k = (0.5, 0.5, 0), to within 0.01 eV. Here k is in the reciprocal axes of the conventional cell."]}, "run_times": {"relaxation_and_ground_state": ["The learned potential PET-OMat, first guess at the structure, which DFT may not use (66 atoms): 42 s on 4 vCPUs (AMD EPYC).", "r²SCAN single point, 57 runs (spin-polarised): from 32 s (66 atoms, 12 k-points, light settings) to 7.3 min (132 atoms, 32 k-points) on 16 vCPUs (AMD EPYC), summing to 73 min.", "r²SCAN relaxation, 2 runs (66 atoms, spin-polarised): 7 s (9 k-points, 7 steps) and 9 s (12 k-points, 9 steps) on one H100 GPU.", "r²SCAN single point with band energies (66 atoms, 64 k-points, bands at 60 k-points, spin-polarised): 13 s on one H100 GPU.", "r²SCAN single point with band energies (66 atoms, 64 k-points, bands at 29 k-points, spin-polarised): 4.8 min on 16 vCPUs (AMD EPYC).", "Together these used 21 vCPU-hours and 29 s of an H100."]}}